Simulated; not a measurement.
{"formula": "TaMnRuAl", "space_group": "P4mm", "property": "electric field gradients and quadrupole couplings", "method": {"name": "r²SCAN", "program": "dft", "known_error": "In our tests on 74 crystals, none a known magnet or with a U, 83 quadrupole couplings lay typically 10% from the measured ones, but small ones can be far off, and in four salts with nearly degenerate d orbitals Fe's Mössbauer splittings were mostly 1.6 to 3 times too large."}, "notes": ["The gradients are for atoms at rest. Vzz is the tensor's principal value of largest size. A coupling is the size of eQVzz/h, for the isotope's tabulated quadrupole moment Q (Stone, IAEA, INDC(NDS)-0833, 2021).", "Spin–orbit coupling is left out, which can move the gradients at and beside Ta. In our tests it moved some heavy elements' by next to nothing, and Bi's in Bi₂Se₃ by over half.", "The gradients are those of the magnetic state, whose order, uneven filling of the orbitals or slight distortion can give a site a gradient or an asymmetry that the structure's symmetry forbids. Where it makes a site's atoms differ, the largest is given. An NQR line leaves out the hyperfine field of that order, which would split it.", "The remaining notes are on the crystal's structure and ground state.", "r²SCAN can give a metal moments that are too large, or that the real one lacks, and can choose the wrong order."], "caution": "Some of these results are doubtful; see the notes after them.", "values": {"sites": {"Ta": {"Vzz_1e21_V_per_m2": -8.91, "asymmetry": 0.66, "isotope": "181Ta", "quadrupole_coupling_size_MHz": 683, "highest_NQR_line_MHz": 140}, "Mn": {"Vzz_1e21_V_per_m2": 2.2, "asymmetry": 0.91, "isotope": "55Mn", "quadrupole_coupling_size_MHz": 17.5, "highest_NQR_line_MHz": 4.71}, "Ru": {"Vzz_1e21_V_per_m2": -6.18, "asymmetry": 0.05, "isotope": "101Ru", "quadrupole_coupling_size_MHz": 68.7, "highest_NQR_line_MHz": 20.6}, "Al": {"Vzz_1e21_V_per_m2": -1.27, "asymmetry": 0.11, "Vzz_axis": "along c", "isotope": "27Al", "quadrupole_coupling_size_MHz": 4.5, "highest_NQR_line_MHz": 1.35}}}, "structure": {"cell": {"a": 3.094, "c": 6.024}, "sites": [["Ta", "1a", 0, 0, 0], ["Mn", "1b", 0.5, 0.5, 0.2548], ["Ru", "1b", 0.5, 0.5, 0.7417], ["Al", "1a", 0, 0, 0.4986]], "relaxed_in": "r²SCAN", "starting_structure": "a calculated one from the Alexandria database"}, "ground_state": {"method": "r²SCAN", "program": "dft", "energy_above_hull_meV_per_atom": 120, "magnetic_order": "antiferromagnetic"}, "notes_on_the_results": {"notes": ["By Löwdin's projections, Al's p orbital along the axis of Vzz holds 0.91 electrons, and the two across it 0.78 each on average. These counts move charge from anions to cations, so they compare only between sites with like neighbours, and to about 0.03 electron. In our tests an imbalance of under 0.2 electron followed the gradient poorly.", "At Ta, Mn and Ru, a coarser mesh of k-points may change the gradient by up to a quarter, or by 0.04 × 10²¹ V/m² where it is small.", "Where the asymmetry is near 1, Vzz's sign and axis say little.", "The remaining notes are on the crystal's structure and ground state.", "In its magnetic order, a distortion strains the crystal by up to 0.4%, which is averaged out in the structure that is given."]}, "run_times": {"this_property": ["r²SCAN single point with electric field gradients, 2 runs (8 atoms, spin-polarised): 4.6 min (3,600 k-points) and 5.1 min (1,560 k-points) on 16 vCPUs (Intel Xeon).", "r²SCAN single point (8 atoms, 2,048 k-points, spin-polarised): 6.0 min on 16 vCPUs (Intel Xeon).", "Together these used 4.2 vCPU-hours."]}}